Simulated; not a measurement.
{"formula": "SbO2F", "space_group": "Cc", "property": "point defect", "of": {"defect": "interstitial F"}, "method": {"name": "HSE06 supercell at one k-point, with the atoms held where r²SCAN left them after a search in PBEsol, and corrected for its size", "program": "VASP 6.6.1, with our DFT code for the band gap and the permittivities, and pydefect 0.10.1 for the correction"}, "notes": ["Charges from +1 to −1 were calculated, in a supercell of 64 atoms whose images lie 10.1 Å apart. There, at one mean-value k-point, away from Γ, VASP relaxed nine defect structures with PBEsol, and then, with r²SCAN, the best at each charge that the defect held. A relaxation stops, often at its first step in the second functional, once it is predicted to gain under 4 meV more in the first or 8 meV in the second, and that gain is counted. One that runs out of steps may have up to 50 meV left. The size correction (after Kumagai and Oba) uses a static permittivity of 8.8 to 14.1 by axis.", "VASP then ran HSE06 on three of the defect's structures and on the perfect cell, with the atoms held. Those are the states that were stable in r²SCAN or might become so, and the hybrid hasn't tested any other charge. The valence-band top is the perfect cell's highest level, moved by r²SCAN's step from its k-point to the true top, and the gap of 3.2 eV is HSE06's by our DFT code. These values leave out spin–orbit coupling, which hardly changes the ground state's gap.", "Only its likeliest places were calculated, so a lower one may have been missed. Only the nearest neighbours are listed, so longer bonds may be left out.", "The remaining notes are on the crystal's structure and ground state.", "The gap in r²SCAN is typically 20 to 30% too narrow, by our tests."], "caution": "Some of these results are doubtful; see the notes after them.", "values": {"host_band_gap_eV": 3.23, "stable_charges": [1, -1], "transition_levels": [{"charges": "+1/-1", "above_valence_band_eV": 1.82, "below_conduction_band_eV": 1.41}]}, "structure": {"cell": {"a": 8.618, "b": 5.17, "c": 5.468, "beta": 124.58}, "sites": [["Sb", "4a", 0, 0.2185, 0], ["O", "4a", 0.0665, 0.0781, 0.7489], ["O", "4a", 0.2403, 0.3804, 0.2622], ["F", "4a", 0.4315, 0.0559, 0.7495]], "relaxed_in": "r²SCAN", "starting_structure": "a calculated one from the Materials Project"}, "ground_state": {"method": "r²SCAN", "program": "our DFT code", "energy_above_hull_meV_per_atom": 24, "magnetic_order": "none"}, "notes_on_the_results": {"notes": ["As the Fermi level rises through the gap, the defect's charge goes from +1 to −1. (+1/−1) lies 1.82 eV above the valence-band top and 1.41 eV below the conduction-band bottom. It takes more than one electron at once (negative U), and there the charge 0 lies 0.22 eV higher.", "Counting from the valence-band top, the study from r²SCAN's energies, in the same gap, has (+1/−1) at 1.84 eV.", "At a charge of −1, it has 2 Sb at 2.05 to 2.14 Å, 1 F at 2.19 Å and 2 O at 2.34 Å, and one F atom has moved 0.8 Å away from it. At a charge of +1, it has 1 O at 1.46 Å.", "At a charge of +1, HSE06 leaves a force of 2.0 eV/Å, net of any in the perfect cell, on an atom, so that state might gain up to some tenths of an eV by relaxing.", "HSE06 often makes so wide a gap too narrow, by a few tenths of an eV or, in the widest, by over 2 eV, so levels may lie further from one edge or both than is given, and one just inside the true gap may be missed.", "The remaining notes are on the crystal's structure and ground state.", "The crystal lies 24 meV per atom above another structure of this formula, one from our own calculations in space group P2_1/c, whose strongest bonds, judged by their lengths, form layers."], "on_the_method": {"known_error": "This sort of defect wasn't checked systematically, but donors' levels deeper than 0.1 eV were 0.3 eV from measured ones on average, and anion vacancies' 0.5 eV."}}, "run_times": {"this_property": ["Our DFT code, r²SCAN single point (8 atoms, 100 k-points): 8 s on 4 vCPUs (Intel Xeon 6975P-C).", "Our DFT code, HSE06 single point with band energies (8 atoms, 100 k-points, bands at 2 k-points): 24 s on 16 vCPUs (Intel Xeon).", "Our DFT code, r²SCAN single point with band energies (8 atoms, 196 k-points, bands at 4 k-points): 11 s on 4 vCPUs (Intel Xeon).", "Our DFT code, r²SCAN DFPT Γ-point phonons, permittivity and Born charges with their ground state (8 atoms, 144 k-points, further k-points of its own for the field's response): 36 s on 16 vCPUs (Intel Xeon).", "pydefect, finite-size charge corrections, 11 runs: 1 to 3 s each on 4 vCPUs, summing to 24 s.", "Its runs, timed or not, include those on the perfect crystal, and the semilocal search for the defect's structures."]}}